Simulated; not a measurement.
{"material": "La(111) on B-ended Mo₂B(001) (CuAl₂ structure)", "family": "metal films on borides", "design": {"metal": "La(111)", "substrate": "Mo2B(001):B"}, "interface": "La(111) on B-ended Mo₂B(001) (CuAl₂ structure)", "metal_structure": "fcc", "model": "A clean film on a clean face, at 0 K. It is strained to a common cell with at least six of its atoms to a layer, and never to a smaller one or a multiple of that, even where the two lattices match, so it usually meets the face at many different sites. The work of adhesion is the work to part them, or twice the metal's surface energy if that is less. The contact angle follows from it by the Young–Dupré equation.", "method": "r²SCAN+rVV10 with PAW at 450 eV, in the DFT code. The learned potential PET-MAD searched for the face's reconstruction and the film's placing, and DFT relaxed the lowest that it found, with the ceramic's lower half held and the film's outer layers rigid. There is no dipole correction. Each material's crystal and surface energy, and an insulator's band edges, were calculated once beforehand, and aren't among this design's timed runs.", "check_against_measurements": {"summary": "The work of adhesion was compared with published wetting, mostly read at second hand (Samsonov 1973, Passerone 2006 and 2007, and others). Nearly all is of liquid drops, whose works were divided by 0.78, the median ratio of the liquids' measured tensions to the calculated surface energies. On 18 pairs, changes were 1.21 J/m² off, against 1.36 for predicting none. All 18 were calculated to wet fully, though 13 were measured at over 90°, perhaps on oxidised faces. Each value is then twice the metal's surface energy, whatever the substrate. With one disputed pair, Cu on TiB₂, the method is no better than predicting no change. The height is unchecked. Those pairs are all on TiB₂, ZrB₂ and HfB₂, so the other borides are unchecked, as are films of Sb, Bi and compounds.", "properties": {"work of adhesion": {"bar": "missed, with an error in a change of 1.21 J/m² where at most 0.45 was allowed, and 55% of signs right where 80% were needed", "least_change_taken_as_resolved": "1.3 J/m²"}}}, "warnings": ["This face's ending names its highest atoms, or an ionic crystal's highest cation, which needn't make up its whole outer plane.", "To fit the cell, the film is strained by over 7% in one direction, far more than a thick film would hold. The work to part is that strained film's, while the metal's surface energy, which sets the contact angle and caps the work of adhesion, is the unstrained one."], "work_of_adhesion_J_per_m2": 1.7, "work_to_part_J_per_m2": 3.15, "work_to_part_before_sides_relax_J_per_m2": 3.44, "work_to_part_by_PET_MAD_J_per_m2": 2.76, "given_back_as_sides_relax_J_per_m2": {"film": 0.12, "ceramic": 0.17}, "contact_angle_degrees": 0, "metal_surface_energy_J_per_m2": 0.85, "ceramic_surface_energy_mean_of_both_faces_J_per_m2": 3.36, "first_layer_above_highest_ceramic_atom_angstrom": 2.02, "first_layer_to_nearest_ceramic_atom": {"La–Mo": {"least_angstrom": 2.82, "mean_angstrom": 3.19, "film_atoms": 8, "film_atoms_near_the_least": 5, "near_means_within_angstrom": 0.35}, "La–B": {"least_angstrom": 2.6, "mean_angstrom": 2.81, "film_atoms": 8, "film_atoms_near_the_least": 7, "near_means_within_angstrom": 0.35}}, "in_the_top_angstrom_of_a_cell_of_the_bare_face": "2 B and 4 Mo", "area_angstrom2": 91.7, "film_principal_strains": [0.0573, -0.0844], "angle_as_laid_between_film_shortest_in_plane_bond_and_face_shortest_repeat_degrees": 11.3, "k_mesh": [4, 2, 1], "crystals": ["Mo₂B is indexed in I4/mcm, with a = 5.530 Å, c = 4.740 Å, as DFT relaxed it. It started from the Crystallography Open Database's entry 1511240, which PET-MAD relaxed first."], "structure_relaxed_by_PET_MAD": {"cell_angstrom": [[5.53, 5.53, 0.0], [-11.06, 5.53, 0.0], [0.0, 0.0, 30.098]], "elements": ["Mo", "Mo", "Mo", "Mo", "Mo", "Mo", "Mo", "Mo", "Mo", "Mo", "Mo", "Mo", "B", "B", "B", "B", "B", "B", "Mo", "Mo", "Mo", "Mo", "Mo", "Mo", "Mo", "Mo", "Mo", "Mo", "Mo", "Mo", "B", "B", "B", "B", "B", "B", "Mo", "Mo", "Mo", "Mo", "Mo", "Mo", "Mo", "Mo", "Mo", "Mo", "Mo", "Mo", "B", "B", "B", "B", "B", "B", "Mo", "Mo", "Mo", "Mo", "Mo", "Mo", "Mo", "Mo", "Mo", "Mo", "Mo", "Mo", "B", "B", "B", "B", "B", "B", "La", "La", "La", "La", "La", "La", "La", "La", "La", "La", "La", "La", "La", "La", "La", "La", "La", "La", "La", "La", "La", "La", "La", "La", "La", "La", "La", "La", "La", "La", "La", "La"], "positions_angstrom": [[-1.894, 6.528, 5.507], [-7.424, 6.528, 5.507], [-1.894, 0.998, 5.507], [-4.538, 7.428, 5.504], [0.992, 1.898, 5.504], [0.992, 7.428, 5.504], [-3.636, 10.07, 5.502], [1.894, 4.54, 5.502], [-3.636, 4.54, 5.502], [-6.521, 3.633, 5.5], [-6.521, 9.163, 5.5], [-0.991, 3.633, 5.5], [-2.765, 8.298, 6.698], [2.765, 2.768, 6.698], [-2.765, 2.768, 6.698], [-5.53, 5.529, 6.406], [-5.53, 11.059, 6.406], [-0.0, 5.529, 6.406], [-4.594, 9.263, 7.783], [0.936, 3.733, 7.783], [-4.594, 3.733, 7.783], [-7.328, 4.594, 7.783], [3.732, 4.594, 7.783], [-1.798, 4.594, 7.783], [-0.935, 7.329, 7.784], [-6.465, 7.329, 7.784], [-0.935, 1.799, 7.784], [-3.731, 6.465, 7.784], [-9.262, 6.465, 7.784], [1.799, 6.465, 7.784], [-2.765, 8.295, 8.983], [2.765, 2.765, 8.983], [-2.765, 2.765, 8.983], [-5.53, 5.53, 8.982], [0.0, 0.0, 8.982], [-0.0, 5.53, 8.982], [-1.82, 6.476, 10.208], [-7.353, 6.477, 10.203], [-1.834, 0.936, 10.188], [-4.58, 7.354, 10.217], [0.949, 1.825, 10.179], [0.937, 7.356, 10.21], [-3.705, 10.11, 10.206], [1.824, 4.587, 10.209], [-3.708, 4.581, 10.212], [-6.472, 3.706, 10.217], [-6.473, 9.227, 10.205], [-0.946, 3.708, 10.18], [-5.519, 5.53, 11.425], [-0.021, -0.03, 11.426], [0.029, 5.54, 11.457], [-2.756, 8.293, 11.431], [2.776, 2.794, 11.456], [-2.794, 2.742, 11.444], [-4.571, 9.251, 12.547], [0.918, 3.681, 12.535], [-4.574, 3.723, 12.57], [-7.333, 4.579, 12.575], [3.692, 4.603, 12.568], [-1.798, 4.557, 12.464], [-0.954, 7.331, 12.569], [-6.492, 7.341, 12.544], [-0.943, 1.818, 12.466], [-3.713, 6.487, 12.594], [-9.27, 6.497, 12.461], [1.841, 6.449, 12.567], [-2.765, 8.303, 13.264], [2.765, 2.762, 13.377], [-2.763, 2.757, 13.35], [-5.536, 5.54, 13.263], [0.005, -0.01, 13.342], [0.006, 5.519, 13.382], [0.625, 7.651, 15.33], [3.347, 10.448, 15.234], [0.167, 11.215, 15.888], [-3.275, 11.548, 15.196], [4.287, 6.984, 15.397], [-2.526, 8.371, 15.883], [-0.541, 14.359, 15.27], [7.18, 9.897, 15.499], [2.741, 5.376, 18.55], [5.432, 8.027, 18.44], [1.745, 8.44, 18.217], [-1.569, 9.453, 18.632], [-5.263, 9.922, 18.237], [4.488, 11.362, 18.384], [1.321, 12.082, 18.654], [-2.431, 12.787, 18.345], [4.278, 3.715, 21.578], [7.043, 6.48, 21.578], [3.586, 7.171, 21.578], [0.13, 7.862, 21.578], [-3.326, 8.554, 21.578], [6.351, 9.936, 21.578], [2.895, 10.627, 21.578], [-0.561, 11.319, 21.578], [1.512, 6.48, 24.598], [4.278, 9.245, 24.598], [0.821, 9.936, 24.598], [-2.635, 10.627, 24.598], [4.969, 5.789, 24.598], [-1.944, 7.171, 24.598], [0.13, 13.392, 24.598], [7.734, 8.554, 24.598]]}, "structure_relaxed_by_DFT": {"cell_angstrom": [[5.53, 5.53, 0.0], [-11.06, 5.53, 0.0], [0.0, 0.0, 30.098]], "elements": ["Mo", "Mo", "Mo", "Mo", "Mo", "Mo", "Mo", "Mo", "Mo", "Mo", "Mo", "Mo", "B", "B", "B", "B", "B", "B", "Mo", "Mo", "Mo", "Mo", "Mo", "Mo", "Mo", "Mo", "Mo", "Mo", "Mo", "Mo", "B", "B", "B", "B", "B", "B", "Mo", "Mo", "Mo", "Mo", "Mo", "Mo", "Mo", "Mo", "Mo", "Mo", "Mo", "Mo", "B", "B", "B", "B", "B", "B", "Mo", "Mo", "Mo", "Mo", "Mo", "Mo", "Mo", "Mo", "Mo", "Mo", "Mo", "Mo", "B", "B", "B", "B", "B", "B", "La", "La", "La", "La", "La", "La", "La", "La", "La", "La", "La", "La", "La", "La", "La", "La", "La", "La", "La", "La", "La", "La", "La", "La", "La", "La", "La", "La", "La", "La", "La", "La"], "positions_angstrom": [[-1.894, 6.528, 5.507], [-7.424, 6.528, 5.507], [-1.894, 0.998, 5.507], [-4.538, 7.428, 5.504], [0.992, 1.898, 5.504], [0.992, 7.428, 5.504], [-3.636, 10.07, 5.502], [1.894, 4.54, 5.502], [-3.636, 4.54, 5.502], [-6.521, 3.633, 5.5], [-6.521, 9.163, 5.5], [-0.991, 3.633, 5.5], [-2.765, 8.298, 6.698], [2.765, 2.768, 6.698], [-2.765, 2.768, 6.698], [-5.53, 5.529, 6.406], [-5.53, 11.059, 6.406], [-0.0, 5.529, 6.406], [-4.594, 9.263, 7.783], [0.936, 3.733, 7.783], [-4.594, 3.733, 7.783], [-7.328, 4.594, 7.783], [3.732, 4.594, 7.783], [-1.798, 4.594, 7.783], [-0.935, 7.329, 7.784], [-6.465, 7.329, 7.784], [-0.935, 1.799, 7.784], [-3.731, 6.465, 7.784], [-9.262, 6.465, 7.784], [1.799, 6.465, 7.784], [-2.765, 8.295, 8.983], [2.765, 2.765, 8.983], [-2.765, 2.765, 8.983], [-5.53, 5.53, 8.982], [0.0, 0.0, 8.982], [0.0, 5.53, 8.982], [-1.813, 6.48, 10.195], [-7.348, 6.483, 10.18], [-1.836, 0.94, 10.168], [-4.575, 7.346, 10.19], [0.95, 1.822, 10.16], [0.934, 7.357, 10.187], [-3.71, 10.109, 10.181], [1.819, 4.591, 10.183], [-3.713, 4.573, 10.191], [-6.479, 3.71, 10.193], [-6.476, 9.229, 10.176], [-0.954, 3.716, 10.171], [-5.529, 5.521, 11.375], [-0.026, -0.013, 11.362], [0.025, 5.55, 11.42], [-2.752, 8.293, 11.393], [2.766, 2.798, 11.396], [-2.808, 2.748, 11.41], [-4.573, 9.278, 12.504], [0.926, 3.688, 12.516], [-4.587, 3.712, 12.575], [-7.351, 4.58, 12.58], [3.686, 4.607, 12.545], [-1.786, 4.541, 12.465], [-0.949, 7.336, 12.573], [-6.516, 7.337, 12.509], [-0.95, 1.823, 12.448], [-3.722, 6.482, 12.56], [-9.277, 6.506, 12.451], [1.85, 6.443, 12.559], [-2.788, 8.288, 13.277], [2.783, 2.779, 13.41], [-2.786, 2.762, 13.407], [-5.534, 5.552, 13.262], [-0.023, -0.018, 13.4], [0.011, 5.534, 13.433], [0.738, 7.506, 15.426], [3.243, 10.648, 15.18], [-0.011, 10.999, 15.867], [-3.464, 11.689, 15.283], [4.28, 7.06, 15.401], [-2.37, 8.621, 15.821], [-0.35, 14.216, 15.16], [7.211, 9.864, 15.5], [3.006, 5.428, 18.729], [5.595, 7.959, 18.739], [1.919, 8.717, 18.631], [-1.399, 9.379, 18.916], [-5.045, 9.92, 18.473], [4.801, 11.277, 18.564], [1.626, 12.249, 18.717], [-2.21, 12.896, 18.54], [4.27, 3.777, 21.659], [7.034, 6.542, 21.659], [3.578, 7.233, 21.659], [0.122, 7.924, 21.659], [-3.334, 8.616, 21.659], [6.343, 9.998, 21.659], [2.887, 10.69, 21.659], [-0.569, 11.381, 21.659], [1.504, 6.542, 24.679], [4.269, 9.307, 24.679], [0.813, 9.998, 24.679], [-2.643, 10.69, 24.679], [4.961, 5.851, 24.679], [-1.952, 7.233, 24.679], [0.122, 13.455, 24.679], [7.726, 8.616, 24.679]]}, "work_of_adhesion_is_capped": "The calculated work to part is larger than the metal's own work of cohesion, so the work of adhesion is the latter. The work to part is the interface's, and a margin of under about 0.1 J/m² doesn't settle which would break first.", "notes_on_the_results": {"warnings": ["The ceramic's top, from which the height is taken, is at its highest B, and 0.20 Å above the bare face's. Of the atoms in its outer 1 Å, 4 of 6 B have risen by 0.18 to 0.21 Å. The rest have kept their heights within 0.1 Å."]}, "run_times": ["search of a film's placings with PET-MAD (104 atoms): 87 s on 16 vCPUs (AMD EPYC).", "r²SCAN+rVV10 relaxation of a slab, 5 runs (32 to 104 atoms): 81 to 1,869 s each on 16 vCPUs (AMD EPYC, Intel Xeon)."]}